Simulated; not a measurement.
{"formula": "Sc2Zr2Ag", "space_group": "I4/mmm", "property": "orbital make-up of the electronic states", "method": {"name": "r²SCAN, with Löwdin's projections of the states", "program": "our DFT code", "known_error": "In our tests on 61 crystals, our DFT code and VASP agreed within 0.05 eV on a centre and 1 point on a share nine times in ten, but another choice of orbitals often changes a share by 10 to 60% of itself, and typically moves a centre by 0.1 eV, or by 0.3 for an early metal's d and 0.7 for a metal's p."}, "notes": ["Our DFT code projects the states on free atoms' orbitals, made orthogonal by Löwdin's method, and our own script averages over energy, so counts and shares are approximate.", "A shell's centre is the mean energy of the middle 80% of its filled states, over all its element's atoms, and its marks are the means around their 10% and 90% points. Its count includes its share of the bonds, so a formally empty shell has one too.", "Energies are from the Fermi level, and states are counted down to −12 eV, or −17 for Sc 3d and Zr 4d. A shell may have gaps between its marks, so its centre is a mean and needn't be a level. Weight in a distant band can pull a mark far out, and the centre too.", "Densities of states are of both spins, and are converged to about 5%, except beside narrow peaks and in dips. Those at the Fermi level are averaged over about 0.1 eV, so beside a steep edge they take in its tail.", "The rest of the states lies in shells that aren't named, such as most elements' outer s, or in no orbital, as between the atoms. Most metals' empty p shells aren't projected on, so their neighbours' counts and shares take in part of that weight.", "The d shell of Sc is wide enough to take in part of the neighbours' states, so its weight in the filled states and at the Fermi level can be too high."], "caution": "The crystal's structure or ground state is in some doubt; see the notes after the results.", "values": {"filled_shells": {"Sc 3d": {"electrons_per_atom": 1.8, "centre_eV": -1.03, "lower_mark_eV": -3.7, "upper_mark_eV": -0.1}, "Zr 4d": {"electrons_per_atom": 3.2, "centre_eV": -1.19, "lower_mark_eV": -2.4, "upper_mark_eV": -0.2}, "Ag 4d": {"electrons_per_atom": 9.8, "centre_eV": -5.2, "lower_mark_eV": -5.7, "upper_mark_eV": -4.6}}, "states_at_the_fermi_level_per_eV_per_atom": 1.36, "mean_states_per_eV_per_atom_in_ranges_from_the_fermi_level": {"−1.5 to 0 eV": 1.09, "−0.3 to 0 eV": 1.47, "0 to 0.3 eV": 0.99, "0 to 1.5 eV": 1.12}, "shares_at_the_fermi_level_percent": {"Zr 4d": 43, "Sc 3d": 41, "Ag 4d": 1, "the rest": 16}, "states_at_the_fermi_level_per_eV_per_atom_of_its_element": {"Sc 3d": 1.38, "Zr 4d": 1.45, "Ag 4d": 0.051}}, "structure": {"cell": {"a": 3.216, "c": 21.378}, "sites": [["Sc", "4e", 0, 0, 0.4094], ["Zr", "4e", 0, 0, 0.1968], ["Ag", "2a", 0, 0, 0]], "relaxed_in": "r²SCAN", "starting_structure": "a calculated one from the Alexandria database"}, "ground_state": {"method": "r²SCAN", "program": "our DFT code", "energy_above_hull_meV_per_atom": 48, "magnetic_order": "none", "kind_of_order_is_decided_in_this_method": false}, "notes_on_the_results": {"notes": ["Within 1.5 eV of the Fermi level the density of states, per eV and atom and averaged over about 0.1 eV, is highest (1.59) at −0.10 eV. It stays above half of that from −0.88 to +0.38 eV. Within 1.5 eV of the Fermi level it is lowest (0.66) at −1.00 eV.", "The remaining notes are on the crystal's structure and ground state.", "The magnetic order is undecided, since the lowest states are too close to rank with confidence."]}, "run_times": {"this_property": ["Our DFT code, r²SCAN single point with density of states (5 atoms, 11×11×11 k-mesh, 21×21×21 k-mesh for the density of states): 17 s on 16 vCPUs (AMD EPYC)."]}}